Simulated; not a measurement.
{"formula": "Mn(N2H5)Cl3·2H2O", "space_group": "P2_1/c", "property": "Bader charges", "method": {"name": "r²SCAN+U+rVV10 (U = 1.7 eV on Mn), with Bader's analysis of the density", "program": "our DFT code", "known_error": "In our tests on over 100 crystals, our DFT code's and VASP's mean charges of an element differed by 0.01 e in the median, and by about 0.3 e at most, in perchlorates, where our DFT code's match a calculation with all the electrons."}, "notes": ["Sites are numbered by element in the order of the structure's list, and are given only where an element's atoms differ by 0.05 e or more.", "A Bader charge is not an oxidation state: in a salt it's usually smaller, and in an alloy it also counts how the atoms share the space.", "Our own script averages the atoms' charges, and gives any maximum of the density on a bond between two like atoms of a non-metal or metalloid to those atoms.", "The remaining notes are on the crystal's structure and ground state.", "In our tests on oxides of divalent Mn or Ni, the gap in r²SCAN with a U was mostly too narrow, by up to 1.8 eV.", "r²SCAN+U+rVV10 can choose the wrong magnetic order, or give one to a crystal that really has none."], "caution": "The crystal's structure or ground state is in some doubt; see the notes after the results.", "structure": {"cell": {"a": 5.433, "b": 13.735, "c": 11.071, "beta": 116.49}, "sites": [["N", "4e", 0.0193, 0.0157, 0.2853], ["N", "4e", 0.0185, 0.5751, 0.7196], ["H", "4e", 0.0763, 0.0651, 0.8845], ["H", "4e", 0.0898, 0.1279, 0.7572], ["H", "4e", 0.0937, 0.7091, 0.1311], ["H", "4e", 0.1198, 0.0009, 0.3866], ["H", "4e", 0.1825, 0.5284, 0.2369], ["H", "4e", 0.2063, 0.2162, 0.4753], ["H", "4e", 0.2469, 0.7467, 0.459], ["H", "4e", 0.2175, 0.5985, 0.7482], ["H", "4e", 0.3468, 0.6459, 0.4289], ["Mn", "4e", 0.222, 0.1517, 0.2401], ["O", "4e", 0.0879, 0.2275, 0.3791], ["O", "4e", 0.1846, 0.6824, 0.4191], ["Cl", "4e", 0.3392, 0.6127, 0.0555], ["Cl", "4e", 0.3551, 0.0504, 0.0947], ["Cl", "4e", 0.3911, 0.1885, 0.6944]], "relaxed_in": "r²SCAN+U+rVV10 (U = 1.7 eV on Mn)", "starting_structure": "a measured one from the Crystallography Open Database"}, "values": {"mean_charges_e": {"N": -0.79, "H": 0.54, "Mn": 1.51, "O": -1.26, "Cl": -0.75}, "charges_of_unlike_sites_e": {"H1": 0.51, "H2": 0.49, "H3": 0.61, "H4": 0.45, "H5": 0.45, "H6": 0.61, "H7": 0.61, "H8": 0.5, "H9": 0.62}, "mean_basin_volumes_Å3": {"N": 12.1, "H": 2.5, "Mn": 10.7, "O": 17.5, "Cl": 30.8}}, "ground_state": {"method": "r²SCAN+U+rVV10", "program": "our DFT code", "energy_above_hull_meV_per_atom": 83, "magnetic_order": "antiferromagnetic", "kind_of_order_is_decided_in_this_method": false}, "notes_on_the_results": {"notes": ["The remaining notes are on the crystal's structure and ground state.", "The magnetic order is undecided, since the lowest states are too close to rank with confidence.", "The gap depends on the order: in r²SCAN+U+rVV10 and on the same k-points, another state, with a net moment of 2.5 μB per formula unit, has a gap that is 0.20 eV narrower."]}, "run_times": {"this_property": ["Our DFT code, r²SCAN+U+rVV10 single point with Bader charges (68 atoms, 60 k-points, spin-polarised): 2.9 min on 16 vCPUs (Intel Xeon)."]}}